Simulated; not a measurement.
{"formula": "CuMgF4", "space_group": "I4/mcm", "property": "effective masses", "method": {"name": "r²SCAN without spin–orbit coupling or phonons, as the bare bands' conductivity masses, averaged over each edge's carriers at 300 K", "program": "The DFT code and BoltzTraP2 26.3.1"}, "notes": ["A carrier's mass is the harmonic mean over directions.", "The distance to the next band is the least at one k-point, among the states within 0.1 eV of the edge.", "The moments are held in their order, which a real crystal may have lost at 300 K. Another order, even of nearly the same energy, can halve or double a heavy mass.", "Values are capped at 50 mₑ. A heavier mass is only rough, and the interpolation's noise can make it far too light.", "The remaining notes are on the crystal's structure and ground state.", "r²SCAN can choose the wrong magnetic order, or give one to a crystal that really has none."], "caution": "Some of these results are doubtful; see the notes after them.", "values": {"electron_mass_mₑ": "over 50", "electron_masses_by_direction_mₑ": {"in the ab plane": "over 50", "along c": "over 50"}, "electron_density_of_states_mass_mₑ": 47, "effective_density_of_conduction_states_at_300_K_per_cm3": 8.1e+21, "distance_to_the_next_conduction_band_of_its_spin_eV": 0.0, "hole_mass_mₑ": 22, "hole_masses_by_direction_mₑ": {"in the ab plane": 14, "along c": "over 50"}, "hole_density_of_states_mass_mₑ": 14, "effective_density_of_valence_states_at_300_K_per_cm3": 1.3e+21, "distance_to_the_next_valence_band_of_its_spin_eV": 0.0}, "structure": {"cell": {"a": 5.015, "c": 9.913}, "sites": [["Cu", "4d", 0, 0.5, 0], ["Mg", "4a", 0, 0, 0.25], ["F", "16l", 0.1908, 0.6908, 0.1343]], "relaxed_in": "r²SCAN", "starting_structure": "a calculated one from the Materials Project"}, "ground_state": {"method": "r²SCAN", "program": "dft", "energy_above_hull_meV_per_atom": 77, "magnetic_order": "antiferromagnetic"}, "notes_on_the_results": {"notes": ["Electrons: 150 mₑ in the ab plane and 57 along c, with a harmonic mean of 96. Their density-of-states mass, with all bands and valleys, is 46.9 mₑ. At the edge's own wavevector, the next band of its spin lies 0.02 eV higher. Among the states within 0.1 eV of the edge, that vertical distance falls to zero.", "Holes: 14.5 mₑ in the ab plane and 630 along c, with a harmonic mean of 21.5. Their density-of-states mass, with all bands and valleys, is 13.8 mₑ. At the edge's own wavevector, the next band of its spin lies 0.11 eV lower. Among the states within 0.1 eV of the edge, that vertical distance falls to zero.", "The gap of these bands, 2.10 eV, is well under HSE06's, 5.40, but HSE06 can overstate the gaps of such compounds, so either may be the nearer.", "The magnetic cell is twice as large as the crystal's primitive cell. That folds the bands, so the next band can be the same one, brought from another wavevector.", "The remaining notes are on the crystal's structure and ground state.", "Without a U, the gap in r²SCAN of a compound with moments on an open d shell can be several times too narrow."], "on_the_method": {"known_error": "We have no test on magnets or on bands as narrow as its electrons' and holes', whose masses depend strongly on the functional, and whose real carriers often hop as small polarons."}}, "run_times": {"this_property": ["r²SCAN single point with band energies, 5 runs (24 atoms, 144 k-points, spin-polarised): from 9 s (bands at 2 k-points) to 71 s (bands at 320 k-points) on 16 vCPUs (AMD EPYC), summing to 2.9 min.", "BoltzTraP2, band interpolation and Boltzmann transport (24 atoms, 8 bands, 34 irreducible k-points): 7 s on 4 vCPUs (Intel Xeon).", "Together these used 46 vCPU-minutes."]}}